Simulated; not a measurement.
{"conductor": "Ru (hcp)", "space_group": "P6_3/mmc (194)", "shape": "a free-standing (0001) film", "atoms_in_the_bare_cut's_repeat": "Ru3", "cover_on_the_upper_face": "N", "nominal_thickness_nm_at_r²SCAN's_lattice": 0.64, "series": ["The (0001) films of Ru (hcp), with N on the upper face", "Covers on the 0.64 nm (0001) film of Ru (hcp)"], "about": "The ballistic conductance counts the channels that are open along the current, with the atoms at rest. It's the most that this perfect periodic structure could pass, with ideal contacts, and isn't a resistivity: a real line conducts far less once it's longer than a mean free path, and roughness can scatter its surface's states most.", "method": "Plane-wave PAW DFT in VASP, in r²SCAN, PBEsol and RPBE, at 450 eV, with the datasets N and Ru_pv, about 13 Å of vacuum and no dipole correction. The structure is r²SCAN's, and in PBEsol and RPBE it's scaled evenly to that method's own bulk volume, without being relaxed again. The self-consistent run, which gives the work function, has a Gaussian smearing of 0.06 eV, and k-points that span 60 Å or more. In its fixed potential we took the bands and their slopes at 1514 k-points in r²SCAN, on a mesh that is 3 times as fine near the Fermi level. Our own script then continued each level linearly across its cell of that mesh, found the chemical potential at 300 K, and averaged the number of open channels over the electrons' energies. The bulk's values are calculated likewise, along the same direction. The nominal thickness is that of a layer that holds the conductor's atoms at the bulk's mean volume for an atom. The adsorption energy is over the bare film and half of a molecule of N2, at 0 K and with no zero-point energy, so a negative one binds. 1 fΩ m² is 10⁻¹⁵ Ω m², and one quantum is 77.5 µS.", "structure_found_by": "It's a flat cut through the crystal. It keeps r²SCAN's bulk lattice along its plane, in the shortest repeat. PBEsol relaxed all its atoms, both as cut and from a shaken start with no symmetry. The shaken one ended no lower, to within 4 meV, so r²SCAN then relaxed the other. Longer repeats and other packings weren't searched, so it needn't be the lowest form, and a real film might reconstruct or break up. One N atom in each 2 of those repeats was then set on the upper face at 6 places in turn, and the whole film was shaken and relaxed in PBEsol. Those ended up to 0.28 eV apart, and r²SCAN relaxed the lowest, in any symmetry that it nearly had and that cost it no energy. It did the same for the next that was over 0.02 eV higher, and this is the lower of the two. Other coverages, other orders and starts beneath the face weren't tried. The cover has one atom in every 2 repeats of the bare film, or 7.9 per nm². It's perfectly ordered, so it changes the bands but scatters nothing. Its atoms lie 2.7 Å apart, in rows that are 4.7 Å apart and run at 60° to [11-20] and 30° to [1-100]. r²SCAN's relaxation has 0.1 eV of smearing, and k-points that span 40 Å or more. With those it also tried a start with parallel moments and one with mixed signs. No moment of 0.1 μB stayed that lowers the cell by 3 meV, so the final runs start with no spin.", "tests": "Our sums gave free electrons' exact conductance within 1% in one, two and three dimensions, but they can miscount at a node or a small gap, usually upwards, unless the mesh there is very fine. Several metals' bulk conductances are within about 1% of those that a second code, our DFT code, gave by another method, and CoSi's and CuAl2's within 3%. A finer mesh moved most tested bulks' by at most about 1%. In seven films, of Cu, Ru, Mo, NiAl, MoP, CoSi and NbAs, a cutoff of 600 eV, 5 Å more vacuum, denser k-points or a finer mesh for the bands moved r²SCAN's conductance by at most 1.1%, its excess energy by 0.4% and its work function by 0.03 eV (0.7%). ", "lab_check": "The conductance hasn't been checked against measurements. The work functions missed our check, on 24 clean faces of ten elements, in films of 1.5 nm or more, against Derry, Kern and Worth's recommended values (as arXiv:1902.07811 quotes them). On average r²SCAN's were 0.28 eV (5.9%) off, PBEsol's 0.20 eV (4.2%) and RPBE's 0.41 eV (8.7%), mostly too low, where our mark was 5%. Their changes between faces were 38 to 43% off, against a mark of 35%, though about 89% had the right sign.", "results": {"r²SCAN": {"ballistic_conductance_along": {"[11-20]": {"in_quanta_of_2e2_over_h_per_nm_of_width": 11.2, "per_area_of_the_cross_section_per_fOhm_m2": 1.35, "the_bulk's_per_fOhm_m2": 1.46, "over_the_bulk's": 0.929, "over_the_bare_film's": 0.824, "quanta_with_the_chemical_potential_shifted_by_eV": {"-0.2": 10.5, "-0.1": 11.4, "+0.1": 11.2, "+0.2": 10.9}, "conductivity_over_the_bulk's_if_all_states_had_one_lifetime": 0.528}, "[1-100]": {"in_quanta_of_2e2_over_h_per_nm_of_width": 12.3, "per_area_of_the_cross_section_per_fOhm_m2": 1.49, "the_bulk's_per_fOhm_m2": 1.41, "over_the_bulk's": 1.06, "over_the_bare_film's": 0.931, "quanta_with_the_chemical_potential_shifted_by_eV": {"-0.2": 11.4, "-0.1": 12.5, "+0.1": 11.9, "+0.2": 11.6}, "conductivity_over_the_bulk's_if_all_states_had_one_lifetime": 0.621}}, "density_of_states_at_the_chemical_potential_per_eV_and_atom_of_the_conductor": 1.14, "the_bulk's_density_of_states": 0.771, "mean_of_the_two_faces'_work_functions_eV": 5.47, "adsorption_energy_eV_per_atom": -0.43}, "PBEsol": {"lengths_scaled_by": 0.9942, "ballistic_conductance_along": {"[11-20]": {"in_quanta_of_2e2_over_h_per_nm_of_width": 11.5, "per_area_of_the_cross_section_per_fOhm_m2": 1.4, "the_bulk's_per_fOhm_m2": 1.47, "over_the_bulk's": 0.949, "over_the_bare_film's": 0.838, "quanta_with_the_chemical_potential_shifted_by_eV": {"-0.2": 10.7, "-0.1": 11.6, "+0.1": 11.4, "+0.2": 11.0}, "conductivity_over_the_bulk's_if_all_states_had_one_lifetime": 0.539}, "[1-100]": {"in_quanta_of_2e2_over_h_per_nm_of_width": 12.6, "per_area_of_the_cross_section_per_fOhm_m2": 1.53, "the_bulk's_per_fOhm_m2": 1.42, "over_the_bulk's": 1.08, "over_the_bare_film's": 0.941, "quanta_with_the_chemical_potential_shifted_by_eV": {"-0.2": 11.5, "-0.1": 12.8, "+0.1": 12.1, "+0.2": 11.7}, "conductivity_over_the_bulk's_if_all_states_had_one_lifetime": 0.627}}, "density_of_states_at_the_chemical_potential_per_eV_and_atom_of_the_conductor": 1.18, "the_bulk's_density_of_states": 0.777, "mean_of_the_two_faces'_work_functions_eV": 5.53, "adsorption_energy_eV_per_atom": -0.62}, "RPBE": {"lengths_scaled_by": 1.0099, "ballistic_conductance_along": {"[11-20]": {"in_quanta_of_2e2_over_h_per_nm_of_width": 11.3, "per_area_of_the_cross_section_per_fOhm_m2": 1.35, "the_bulk's_per_fOhm_m2": 1.43, "over_the_bulk's": 0.944, "over_the_bare_film's": 0.838, "quanta_with_the_chemical_potential_shifted_by_eV": {"-0.2": 10.4, "-0.1": 11.4, "+0.1": 11.3, "+0.2": 10.9}, "conductivity_over_the_bulk's_if_all_states_had_one_lifetime": 0.532}, "[1-100]": {"in_quanta_of_2e2_over_h_per_nm_of_width": 12.4, "per_area_of_the_cross_section_per_fOhm_m2": 1.48, "the_bulk's_per_fOhm_m2": 1.38, "over_the_bulk's": 1.07, "over_the_bare_film's": 0.941, "quanta_with_the_chemical_potential_shifted_by_eV": {"-0.2": 11.2, "-0.1": 12.5, "+0.1": 11.9, "+0.2": 11.6}, "conductivity_over_the_bulk's_if_all_states_had_one_lifetime": 0.618}}, "density_of_states_at_the_chemical_potential_per_eV_and_atom_of_the_conductor": 1.28, "the_bulk's_density_of_states": 0.845, "mean_of_the_two_faces'_work_functions_eV": 5.27, "adsorption_energy_eV_per_atom": -0.07}}, "agreement_on_the_conductance_per_area": {"[11-20]": {"range_across_methods_as_percent_of_their_mean": 3, "it_is": "below the bulk's in every method"}, "[1-100]": {"range_across_methods_as_percent_of_their_mean": 3, "it_is": "above the bulk's in every method"}}, "inside_the_film": {"about": "In r²SCAN. The shares of the conductance along [11-20] weigh each state by its projections on the atoms' spheres, which favour d orbitals.", "layers": 3, "spacings_of_the_top_layers_in_the_bulk_and_here_A": [[2.132, 2.137], [2.132, 2.078]], "the_cover": {"atoms_per_nm2": 7.9, "height_over_the_conductor's_highest_atom_A": 1.07, "bonds_within_1.25_times_its_shortest_A": {"Ru": [1.89, 1.95, 1.95]}, "percent_of_the_conductance": 3.6}, "percent_of_the_conductance_by_layer_from_the_top": [["Ru2", 29.4], ["Ru2", 27.0], ["Ru2", 40.0]]}, "structure_in_r²SCAN": {"repeat_A": [[4.063, 2.3458, 0.0], [-1.3543, 2.3458, 0.0]], "currents'_directions": {"[11-20]": [1.0, 0.0, 0.0], "[1-100]": [0.0, -1.0, 0.0]}, "atoms_A": [["Ru", 1.368, 0.794, 7.531], ["Ru", 2.753, 1.593, 9.627], ["Ru", 1.335, 0.775, 11.729], ["Ru", 2.739, 3.15, 7.568], ["Ru", 4.058, 3.911, 9.629], ["Ru", 2.745, 3.153, 11.799], ["N", 2.642, 1.53, 12.87]]}, "run_times": ["r²SCAN relaxation of a bulk crystal, in VASP, 2 runs (2 atoms): 24 to 67 s each on 16 vCPUs (AMD EPYC).", "r²SCAN bands of a bulk crystal, in VASP (2 atoms): 178 s on 16 vCPUs (AMD EPYC).", "PBEsol relaxation of a bulk crystal, in VASP, 2 runs (2 atoms): 9 to 29 s each on 16 vCPUs (AMD EPYC).", "PBEsol bands of a bulk crystal, in VASP (2 atoms): 74 s on 16 vCPUs (AMD EPYC).", "RPBE relaxation of a bulk crystal, in VASP, 2 runs (2 atoms): 18 to 44 s each on 16 vCPUs (AMD EPYC, Intel Xeon).", "RPBE bands of a bulk crystal, in VASP (2 atoms): 67 s on 16 vCPUs (AMD EPYC).", "PBEsol relaxation of a film, in VASP, 10 runs (3 to 7 atoms): 26 to 850 s each on 16 vCPUs (AMD EPYC, Intel Xeon).", "r²SCAN relaxation of a film, in VASP, 3 runs (3 to 7 atoms): 100 to 806 s each on 16 vCPUs (AMD EPYC).", "r²SCAN single point of a film, in VASP, 7 runs (3 to 7 atoms): 81 to 454 s each on 16 vCPUs (AMD EPYC, Intel Xeon).", "r²SCAN bands of a film, in VASP, 2 runs (3 to 7 atoms): 605 to 4,082 s each on 16 vCPUs (AMD EPYC).", "r²SCAN single point of a bulk crystal, in VASP (2 atoms): 41 s on 16 vCPUs (AMD EPYC).", "PBEsol bands of a film, in VASP, 2 runs (3 to 7 atoms): 236 to 2,332 s each on 16 vCPUs (AMD EPYC).", "PBEsol single point of a bulk crystal, in VASP (2 atoms): 17 s on 16 vCPUs (AMD EPYC).", "RPBE bands of a film, in VASP, 2 runs (3 to 7 atoms): 263 to 2,375 s each on 16 vCPUs (AMD EPYC).", "RPBE single point of a bulk crystal, in VASP (2 atoms): 25 s on 16 vCPUs (Intel Xeon).", "PBEsol relaxation of a film, in VASP, which ended unfinished (7 atoms): 1,257 s on 16 vCPUs (AMD EPYC).", "r²SCAN relaxation of a molecule, in VASP, 2 runs (2 atoms): 21 to 35 s each on 16 vCPUs (AMD EPYC).", "r²SCAN single point of a molecule, in VASP (2 atoms): 20 s on 16 vCPUs (AMD EPYC).", "PBEsol single point of a film, in VASP (3 atoms): 111 s on 16 vCPUs (AMD EPYC).", "PBEsol relaxation of a molecule, in VASP, 2 runs (2 atoms): 8 to 25 s each on 16 vCPUs (AMD EPYC, Intel Xeon).", "PBEsol single point of a molecule, in VASP (2 atoms): 11 s on 16 vCPUs (AMD EPYC).", "RPBE single point of a film, in VASP (3 atoms): 42 s on 16 vCPUs (AMD EPYC).", "RPBE relaxation of a molecule, in VASP, 2 runs (2 atoms): 7 to 18 s each on 16 vCPUs (AMD EPYC, Intel Xeon).", "RPBE single point of a molecule, in VASP (2 atoms): 19 s on 16 vCPUs (AMD EPYC)."]}